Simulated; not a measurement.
{"formula": "C17H16INO2", "space_group": "P2_1", "property": "Bader charges", "method": {"name": "r²SCAN+rVV10, with Bader's analysis of the density", "program": "our DFT code", "known_error": "In our tests on over 100 crystals, our DFT code's and VASP's mean charges of an element differed by 0.01 e in the median, and by about 0.3 e at most, in perchlorates, where our DFT code's match a calculation with all the electrons."}, "notes": ["Sites are numbered by element in the order of the structure's list, and are given only where an element's atoms differ by 0.05 e or more.", "A Bader charge is not an oxidation state: in a salt it's usually smaller, and in an alloy it also counts how the atoms share the space.", "Our own script averages the atoms' charges, and gives any maximum of the density on a bond between two like atoms of a non-metal or metalloid to those atoms.", "The values leave out spin–orbit coupling.", "The remaining notes are on the crystal's structure and ground state.", "In a crystal of molecules, the gap in r²SCAN+rVV10 was typically 35 to 45% narrower than by G₀W₀ in our tests."], "structure": {"cell": {"a": 8.594, "b": 5.096, "c": 17.852, "beta": 102.1}, "sites": [["C", "2a", 0.0078, 0, 0.3473], ["C", "2a", 0.0091, 0.3715, 0.1692], ["C", "2a", 0.0671, 0.6459, 0.8252], ["C", "2a", 0.1155, 0.4189, 0.1165], ["C", "2a", 0.1233, 0.2489, 0.0556], ["C", "2a", 0.1734, 0.5964, 0.7706], ["C", "2a", 0.1775, 0.0289, 0.5115], ["C", "2a", 0.1872, 0.8228, 0.4612], ["C", "2a", 0.2164, 0.6376, 0.1275], ["C", "2a", 0.2316, 0.2913, 0.0092], ["C", "2a", 0.2841, 0.0428, 0.5815], ["C", "2a", 0.3286, 0.4711, 0.8097], ["C", "2a", 0.3018, 0.6277, 0.4827], ["C", "2a", 0.325, 0.6797, 0.081], ["C", "2a", 0.3339, 0.5065, 0.022], ["C", "2a", 0.401, 0.852, 0.601], ["C", "2a", 0.4099, 0.6425, 0.5523], ["H", "2a", -0.0034, 0.5311, 0.2081], ["H", "2a", 0.0533, 0.4802, 0.8617], ["H", "2a", 0.0433, 0.0828, 0.0439], ["H", "2a", 0.0589, 0.6131, 0.3691], ["H", "2a", 0.0872, 0.1781, 0.4959], ["H", "2a", 0.1927, 0.7751, 0.74], ["H", "2a", 0.2106, 0.7748, 0.1734], ["H", "2a", 0.2355, 0.1552, 0.9629], ["H", "2a", 0.2753, 0.2026, 0.6203], ["H", "2a", 0.3063, 0.2956, 0.8411], ["H", "2a", 0.3063, 0.4641, 0.4445], ["H", "2a", 0.3996, 0.4159, 0.7682], ["H", "2a", 0.3969, 0.6115, 0.8498], ["H", "2a", 0.4015, 0.8502, 0.0908], ["H", "2a", 0.4185, 0.541, 0.9857], ["H", "2a", 0.5002, 0.4921, 0.5674], ["O", "2a", 0.0302, 0.2329, 0.3608], ["O", "2a", 0.0967, 0.4033, 0.7138], ["N", "2a", 0.0809, 0.7978, 0.3903], ["I", "2a", 0.4294, 0.3924, 0.296]], "relaxed_in": "r²SCAN+rVV10", "starting_structure": "a measured one from the Crystallography Open Database"}, "values": {"mean_charges_e": {"C": 0.14, "H": 0.08, "O": -1.2, "N": -1.33, "I": 0.09}, "charges_of_unlike_sites_e": {"C1": 2.15, "C2": -0.05, "C3": -0.05, "C4": -0.02, "C5": -0.04, "C6": 0.45, "C7": 0.0, "C8": 0.38, "C9": -0.06, "C10": -0.05, "C11": 0.01, "C12": -0.01, "C13": -0.02, "C14": -0.03, "C15": -0.05, "C16": -0.28, "C17": 0.0, "H1": 0.06, "H2": 0.04, "H3": 0.07, "H4": 0.5, "H5": 0.09, "H6": 0.07, "H7": 0.05, "H8": 0.04, "H9": 0.07, "H10": 0.01, "H11": 0.08, "H12": 0.04, "H13": 0.02, "H14": 0.05, "H15": 0.04, "H16": 0.08, "O1": -1.27, "O2": -1.13}, "mean_basin_volumes_Å3": {"C": 10.4, "H": 6.5, "O": 16.1, "N": 14.2, "I": 49.0}}, "ground_state": {"method": "r²SCAN+rVV10", "program": "our DFT code", "energy_above_hull_meV_per_atom": 209, "magnetic_order": "none"}, "notes_on_the_results": {"notes": ["The remaining notes are on the crystal's structure and ground state.", "Its volume ends 6% smaller than in the measured structure from which it began. The calculation leaves out thermal and zero-point expansion."]}, "run_times": {"this_property": ["Our DFT code, r²SCAN+rVV10 single point with Bader charges (74 atoms, 60 k-points): 74 s on 16 vCPUs (Intel Xeon)."]}}